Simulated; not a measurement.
{"formula": "Ti2Ni4Zn3", "space_group": "C2/m", "property": "electric field gradients and quadrupole couplings", "method": {"name": "r²SCAN", "program": "our DFT code", "known_error": "In our tests on 74 crystals, 83 quadrupole couplings of various elements lay typically 10% from the measured ones, and within 25% four times in five, though small ones can be far off."}, "notes": ["The gradients are for atoms at rest. Vzz is the tensor's principal value of largest size. A coupling is the size of eQVzz/h, for the isotope's tabulated quadrupole moment Q (Stone, IAEA, INDC(NDS)-0833, 2021). A site's number counts its element's sites in the structure's order."], "caution": "Some of these results are doubtful; see the notes after them.", "structure": {"cell": {"a": 7.775, "b": 3.772, "c": 7.786, "beta": 102.28}, "sites": [["Ti", "4i", 0.3298, 0, 0.7845], ["Ni", "4i", 0.0077, 0, 0.3302], ["Ni", "4i", 0.336, 0, 0.1107], ["Zn", "2a", 0, 0, 0], ["Zn", "4i", 0.3405, 0, 0.438]], "relaxed_in": "r²SCAN", "starting_structure": "a calculated one from the Alexandria database"}, "values": {"sites": {"Ti": {"Vzz_1e21_V_per_m2": 2.15, "asymmetry": 0.55, "isotope": "49Ti", "quadrupole_coupling_size_MHz": 12.8, "highest_NQR_line_MHz": 2.66}, "Ni1": {"Vzz_1e21_V_per_m2": -2.0, "asymmetry": 0.35, "isotope": "61Ni", "quadrupole_coupling_size_MHz": 7.84, "highest_NQR_line_MHz": 4.0}, "Ni2": {"Vzz_1e21_V_per_m2": -3.21, "asymmetry": 0.18, "isotope": "61Ni", "quadrupole_coupling_size_MHz": 12.6, "highest_NQR_line_MHz": 6.33}, "Zn1": {"Vzz_1e21_V_per_m2": -0.75, "asymmetry": 0.34, "Vzz_axis": "along b", "isotope": "67Zn", "quadrupole_coupling_size_MHz": 2.21, "highest_NQR_line_MHz": 0.648}, "Zn2": {"Vzz_1e21_V_per_m2": -1.46, "asymmetry": 0.59, "Vzz_axis": "at 32° to its shortest bond (to Zn)", "isotope": "67Zn", "quadrupole_coupling_size_MHz": 4.3, "highest_NQR_line_MHz": 1.22}}}, "ground_state": {"method": "r²SCAN", "program": "our DFT code", "energy_above_hull_meV_per_atom": 24, "magnetic_order": "none"}, "notes_on_the_results": {"notes": ["The gradient at Ni1 and Ni2 is less sure than the known error says. In our repeats of gradients over 0.3 × 10²¹ V/m² that passed our other checks, our DFT code's and VASP's sizes differed by over a quarter at 17 of 48 sites of Ni and 12 of 44 of Ir, against 4% of all others.", "At Ti, Ni1 and Ni2, a coarser mesh of k-points may change the gradient by up to a quarter, or by 0.04 × 10²¹ V/m² where it is small."]}, "run_times": {"this_property": ["Our DFT code, r²SCAN single point with electric field gradients, 2 runs (9 atoms): 32 s (1,920 k-points) and 65 s (3,872 k-points) on 16 vCPUs (AMD EPYC)."]}}